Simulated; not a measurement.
{"formula": "AuSn2", "space_group": "Pbca", "property": "dilute substitutional solute", "of": {"solute": "Cu"}, "method": {"name": "r²SCAN supercell, relaxed in a fixed cell and corrected for its strain", "program": "dft", "known_error": "In pure non-magnetic metals, plain r²SCAN missed 22 measured heats of solution by 0.13 eV on average and up to 0.5, 32 changes of volume by 0.6 Å³ and up to 3.8, with transition metals' the worst, and 18 bindings with a vacancy by 0.07 eV and up to 0.2, and all three heats at saturation were 0.3 to 0.7 eV too high; no compound was checked."}, "notes": ["One atom of Cu took the place of one of Au or Sn in a supercell of 48 atoms that repeats every 9.9 Å, and the atoms were relaxed in the fixed cell. Each of three unlike sites was calculated.", "An element's sites are numbered in the order in which the structure lists them.", "The values leave out spin–orbit coupling.", "The remaining notes are on the crystal's structure and ground state.", "r²SCAN puts grey tin, the reference for Sn, about 0.1 eV per atom too far below white tin, the metal (against the real difference in Mehl et al., arXiv:2010.07168). So a metal's formation energy can be about 0.1 eV too high for each Sn atom, as our fit to measured intermetallics also finds, with a wide scatter. That changes its energy above the hull only where elemental Sn is a competing phase."], "structure": {"cell": {"a": 6.95, "b": 7.069, "c": 12.042}, "sites": [["Au", "8c", 0.0105, 0.1179, 0.1188], ["Sn", "8c", 0.1283, 0.0179, 0.6732], ["Sn", "8c", 0.1452, 0.259, 0.412]], "relaxed_in": "r²SCAN", "starting_structure": "a measured one from the Crystallography Open Database"}, "values": {"replaces": "Au", "heat_of_solution_from_its_element_eV": 0.41, "chemical_potential_of_the_replaced_atom_for_that_heat_from_its_element_eV": -0.29, "heat_of_solution_at_saturation_eV": 0.44, "change_of_volume_Å3_per_solute_atom": -7.5}, "ground_state": {"method": "r²SCAN", "program": "dft", "energy_above_hull_meV_per_atom": 8, "magnetic_order": "none"}, "notes_on_the_results": {"notes": ["Its heat of solution on Au is 0.41 eV, counted from fcc Cu (space group Fm-3m). That is for the growth of the host that favours the solute most, with a chemical potential, counted from the element at 0 K, of −0.29 eV for Au, in equilibrium with elemental Sn and solid Au₂Sn₃ from our own calculations. The heat would be 1.05 eV on Sn2 and 1.11 eV on Sn1, in the growth that favours each. At saturation the heat on Au is 0.44 eV, with chemical potentials, counted from the elements at 0 K, of −0.03 eV for Cu and −0.29 eV for Au, in equilibrium with elemental Sn, solid Au₂Sn₃ from our own calculations and solid CuAuSn₂ from OQMD. That heat depends on how stable solid Au₂Sn₃ and solid CuAuSn₂ really are, for which only a predicted structure was used. The higher the heat at saturation, the less dissolves.", "With the Cu on Au, relaxing moves the nearest atoms: 6 Sn by 0.10 Å inwards on average. The Cu stays on the site, and as nearest neighbours has 6 Sn at 2.65 to 2.76 Å. By the cell's stress and the host's bulk modulus, each atom of Cu would shrink the crystal by 7.5 Å³, or 31% of a mean atom's volume. The Cu has next to no moment.", "On Sn2 the Cu would change the volume by −9.2 Å³, and has 3 Au at 2.62 to 2.71 Å and 2 Sn at 2.67 to 2.94 Å. On Sn1 it would change the volume by −10.1 Å³, and has 2 Sn at 2.64 to 2.90 Å and 3 Au at 2.66 to 2.72 Å.", "No site between the atoms was calculated. Each cell was relaxed again after the Cu had been pushed 0.3 Å off its place, so that no symmetry could hold it. That gained no more than 0.02 eV. A lower form may still have been missed. Zero-point motion and the entropy of vibrations are left out."]}, "run_times": {"this_property": ["Choice of a supercell: 2 s on 16 vCPUs (AMD EPYC).", "r²SCAN single point, 12 runs: from 42 s (24 atoms, 288 k-points) to 13 min (48 atoms, 144 k-points) on 16 vCPUs, summing to 53 min.", "r²SCAN relaxation in a fixed cell, 9 runs (48 atoms, 16 k-points): from 51 s (5 steps) to 2.8 min (6 steps) on 16 vCPUs, summing to 11 min.", "Together these used 17 vCPU-hours.", "Its runs, timed or not, include those on the perfect crystal, but not any shared ones behind its elements' energies and its competing phases."]}}